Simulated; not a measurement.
{"title": "Diffusion of Li through OsAl, by Os vacancies", "series": ["Guests in OsAl, on the Os site", "Li in intermetallic compounds, on a host atom's site"], "method": "Plane-wave PAW DFT in our DFT code, in a neutral periodic cell of the ideal crystal, of fixed size, at 0 K, with no zero-point energy or spin–orbit coupling. The learned potential PET-MAD-S 1.6 proposed starting structures, and gives none of the values. r²SCAN relaxed them with quicker settings: a 2×2×2 k-mesh, a smearing of 0.2 eV, coarser grids, larger cores for a host's late metals, and plane waves that fade out around 390 eV. r²SCAN's energies are single points at those structures, on a 5×5×5 mesh (interpolated from a coarser one) with that cutoff at 570 eV and a search for lower electronic and magnetic states, and are extrapolated from a smearing of 0.1 eV to none. PBEsol, RPBE and optB86b-vdW gave single points on the coarse mesh, with spin only where r²SCAN has moments and with those structures stretched to each one's own lattice, and take r²SCAN's correction for the mesh.", "search": "The potential found 6 forms and tried 37 paths between them. r²SCAN then made 7 relaxations, screened the saddles that could matter by single points, and made 2 climbing-image elastic bands, from bent starts. No saddle's vibrations were calculated. The search allows one vacancy, within 5.4 Å of the guest, and at most one host atom on a wrong site, so it leaves out clusters of vacancies. This is diffusion through the perfect lattice, while in a real film grain boundaries are often much faster.", "definitions": "The migration barrier is the highest saddle of the lowest path found on which the guest can travel without end, over the defect's lowest form. The pair has to travel as a whole, so the vacancy must also get round the guest, or leave it and come back. A binding energy is positive where the two attract. The activation energies are the highest saddle over the lone guest on its site, with and without the cost of making the vacancy, and hold at low temperature while few guests are paired. But where a vacancy costs less than the binding energy, most guests on these sites are paired in equilibrium, so the one with equilibrium vacancies counts from the pair, and equals the migration barrier. Clusters aren't allowed for. A guest that prefers another sort of site has to pay that difference too. A removed host atom goes to a reservoir at either of two limits. Each is where the host meets that pure element (hexagonal close-packed Os; face-centred cubic Al) or, if that comes first, where the other element's vacancies cost nothing. Each method has its own limits, which are named as in r²SCAN. These are outer bounds, which ignore antisites, the host's other compounds and any that the guest would form. A relaxation volume is by how much the defect would swell a free crystal, and directions are on the conventional cell's three axes.", "known_errors": "Against measurements, the main method's activation energies with equilibrium vacancies, taken at a pure element's chemical potential or midway between the two and not at these records' narrower limits, were 51% off on average (2.25 eV, and at worst 101% too high, for Mo in MoSi₂) for 10 cases in TiC, ZrC, NbC, NiAl, MoSi₂, TiSi₂, CoSi₂ and TiN, and 9 were too high. That misses our mark for the values. The other functionals erred alike. The cell's size and the search's limits explain a part. The rest, which wasn't tested, is probably that real samples are off stoichiometry, and diffuse by clusters of defects or along boundaries. So diffusion in a real film may be many decades faster. The barrier wasn't checked apart from the other terms. In tests, a final mesh 1.6 times as dense moved 9 barriers by 0.01 eV on average (0.4% of their size, and 0.03 eV at most), and 21 vacancies' formation energies by 0.03 eV on average (1.4% of their size, and 0.13 eV at most). Cells of twice the size moved 14 barriers by 0.09 eV on average (3.0% of their size, and 0.39 eV at most), and 12 vacancies' formation energies by 0.07 eV on average (2.3% of their size, and 0.29 eV at most). VASP in our DFT code's place moved 7 barriers by 0.01 eV on average (0.3% of their size, and 0.02 eV at most), and 4 vacancies' formation energies by 0.01 eV on average (0.3% of their size, and 0.02 eV at most). The search can miss a lower path or form. Of 53 routes that a test searched again, twice as hard and with other potentials, 4 ended with a saddle or a resting form over 0.1 eV lower, and 2 with one that much higher, by up to 23% of the barrier. Binding energies are less sure in proportion. The denser mesh moved 7 of them by 0.03 eV on average (9% of their size, and 0.06 eV at most), and the larger cells moved 10 by 0.04 eV (10%, and 0.14 eV at most).", "doubts": ["Some of these results are doubtful; see the notes after them."], "host": {"name": "OsAl", "structure": "CsCl type", "space_group": "Pm-3m (221)", "r²SCAN lattice constants, Å": [2.998, 2.998, 2.998], "r²SCAN bulk modulus, GPa": 253, "supercell": "108 sites, at least 12.72 Å from their images", "formation energy, eV per atom": {"r²SCAN": -0.44, "PBEsol": -0.35, "RPBE": -0.36, "optB86b-vdW": -0.37}, "r²SCAN mean Bader charges, e": {"Os": -2.29, "Al": 2.29}, "r²SCAN chemical potentials, in eV from the pure elements'": {"Os-rich": {"Os": 0.0, "Al": -0.89}, "Al-rich": {"Os": -0.89, "Al": 0.0}}}, "values": {"migration barrier, eV": {"r²SCAN": 2.97, "PBEsol": 3.02, "RPBE": 2.77, "optB86b-vdW": 2.83}, "vacancy's formation energy, eV": {"against pure Os": {"r²SCAN": 1.46, "PBEsol": 1.39, "RPBE": 1.25, "optB86b-vdW": 1.36}, "Os-rich": {"r²SCAN": 1.46, "PBEsol": 1.39, "RPBE": 1.25, "optB86b-vdW": 1.36}, "Al-rich": {"r²SCAN": 0.57, "PBEsol": 0.69, "RPBE": 0.53, "optB86b-vdW": 0.63}}, "activation energy with equilibrium vacancies, eV": {"Os-rich": {"r²SCAN": 4.11, "PBEsol": 4.14, "RPBE": 3.76, "optB86b-vdW": 3.94}, "Al-rich": {"r²SCAN": 3.22, "PBEsol": 3.43, "RPBE": 3.04, "optB86b-vdW": 3.2}}, "binding energy of the lowest pair, eV": {"r²SCAN": 0.33, "PBEsol": 0.27, "RPBE": 0.26, "optB86b-vdW": 0.26}, "activation energy at a fixed concentration of vacancies, eV": {"r²SCAN": 2.65, "PBEsol": 2.75, "RPBE": 2.51, "optB86b-vdW": 2.57}, "r²SCAN binding energy of a pair 5.19 Å apart, partly with the quicker settings, eV": 0.02, "the path's highest hop that moves the guest": {"in which": "the guest moves 3.08 Å", "its top over the lowest pair, eV": {"r²SCAN": 1.19, "PBEsol": 1.22, "RPBE": 1.14, "optB86b-vdW": 1.19}}, "directions": "That barrier is for travel in all three dimensions.", "agreement": "r²SCAN, PBEsol, RPBE and optB86b-vdW put the migration barrier from 2.77 to 3.02 eV, a spread of 8% of r²SCAN's value."}, "rates": {"about": "Each is log₁₀ of a rate in s⁻¹, as ν exp(−E/kT) with that functional's energy. ν is 2.9 THz, the frequency in a sine-shaped well of the limiting hop's r²SCAN height, length and mass. That leaves out the entropy and the number of equivalent hops, which can add two or more decades, and an error of 0.1 eV is 0.75 decades at 400 °C.", "one pair's passages over the highest saddle": {"100 °C": {"r²SCAN": -27.7, "PBEsol": -28.3, "RPBE": -25.0, "optB86b-vdW": -25.8}, "400 °C": {"r²SCAN": -9.8, "PBEsol": -10.1, "RPBE": -8.3, "optB86b-vdW": -8.7}, "800 °C": {"r²SCAN": -1.5, "PBEsol": -1.7, "RPBE": -0.6, "optB86b-vdW": -0.8}}}, "the lowest form, in r²SCAN": {"form": "The guest is on a site of Os, 0.04 Å from its centre. Empty site: Os (3.0 Å from the guest).", "guest's nearest atoms' distances, Å": {"Al": [2.62, 2.62, 2.62, 2.62, 2.71, 2.71, 2.71, 2.71], "Os": [2.96, 2.96, 2.96, 2.96, 2.98]}, "guest's Bader charge, e": 0.83, "guest's Bader volume, Å³": 3.1, "guest's moment, μB": 0.0, "relaxation volume, Å³": 0.6, "atoms around the guest (x y z from it, Å)": "Al 1.53 1.53 -1.48; Al -1.53 -1.53 -1.48; Al -1.53 1.53 -1.48; Al 1.53 -1.53 -1.48; Al 1.56 -1.56 1.57; Al 1.56 1.56 1.57; Al -1.56 -1.56 1.57; Al -1.56 1.56 1.57; Os 0.00 2.95 0.06; Os 2.96 0.00 0.06; Os -2.96 0.00 0.06; Os 0.00 -2.96 0.06; Os 0.00 0.00 -2.98"}, "the highest saddle, in r²SCAN": {"on a hop in which": "an atom of Os moves 3.04 Å", "that atom's nearest atoms' distances, Å": {"Al": [2.39, 2.39, 2.41, 2.41]}, "guest's nearest atoms' distances, Å": {"Al": [2.63, 2.63, 2.64, 2.64, 2.66, 2.66, 2.66, 2.66], "Os": [2.92, 2.96, 2.97, 3.03, 3.03, 3.36]}, "guest's Bader charge, e": 0.83, "guest's Bader volume, Å³": 3.1, "guest's moment, μB": 0.0, "relaxation volume, Å³": 3.4, "atoms around the guest (x y z from it, Å)": "Al 1.34 1.69 1.49; Al 1.34 -1.70 1.49; Al -1.51 1.56 1.50; Al -1.51 -1.56 1.50; Al -1.54 1.50 -1.57; Al -1.54 -1.50 -1.57; Al 1.57 1.53 -1.51; Al 1.57 -1.53 -1.51; Os 0.03 0.00 2.92; Os 0.07 0.00 -2.96; Os -2.97 0.00 0.00; Os -0.03 3.02 -0.08; Os -0.03 -3.03 -0.08; Os 3.05 0.00 1.41"}, "path": {"about": "Energies here are r²SCAN's with the quicker settings, over form A, which is the lowest with the final ones. These hops can be repeated without end, and each round advances the guest by 1.73 Å along [1 1 -1] on average.", "forms": {"A": {"energy, eV": 0.0, "form": "The guest is on a site of Os, 0.04 Å from its centre. Empty site: Os (3.0 Å from the guest)."}, "B": {"energy, eV": 0.28, "form": "The guest is on a site of Os, 0.02 Å from its centre. Empty site: Os (4.2 Å from the guest)."}}, "hops": [{"from": "A", "to": "B", "in which": "an atom of Os moves 3.04 Å", "top, eV": 3.06}, {"from": "B", "to": "A", "in which": "an atom of Os moves 3.04 Å", "top, eV": 3.06}, {"from": "A", "to": "A", "in which": "the guest moves 3.08 Å", "top, eV": 1.14}]}, "notes_on_the_results": {"doubts": ["A host atom's hop limits the path, and atoms can take wrong sites well under its top. Cycles with two host atoms on wrong sites weren't tried, so the barrier is an upper bound."]}, "run_times": ["r²SCAN relaxation of the perfect supercell, in our DFT code (108 atoms): 31 s on 16 vCPUs (AMD EPYC).", "r²SCAN single points at the full cutoff, on the fine mesh with a search for lower electronic states, and on the coarse mesh, in our DFT code, 6 runs (107 to 108 atoms): 37 to 57 s each on one H100.", "single points in PBEsol, RPBE, optB86b-vdW, in our DFT code, 4 runs (107 to 108 atoms): 16 to 21 s each on one H100.", "relaxations of a reference crystal or molecule in each functional, in our DFT code, 8 runs (1 to 2 atoms): 6 to 21 s each on 8 vCPUs (AMD EPYC).", "a search for forms and paths with the learned potential PET-MAD-S 1.6, which only proposes structures (107 atoms): 634 s on 8 vCPUs (AMD EPYC).", "a stretch of the search for the lowest path, which is many r²SCAN relaxations and elastic bands, in our DFT code (107 atoms): 60 s on one H100.", "a search for single sites' forms with the learned potential PET-MAD-S 1.6, which only proposes structures, 2 runs (107 to 108 atoms): 71 to 306 s each on 4 vCPUs (AMD EPYC, Intel Xeon).", "r²SCAN relaxations of one site, in our DFT code, 2 runs (107 to 108 atoms): 28 to 51 s each on 8 vCPUs (AMD EPYC, AMD EPYC 9755)."]}